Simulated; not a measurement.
{"formula": "CaBiTaO6", "space_group": "P-31c", "property": "relaxed structure and formation energy", "method": {"name": "r²SCAN", "program": "dft", "known_error": "On oxides and halides in our tests, it missed measured formation enthalpies by 0.07 eV per atom and volumes by 1% on average. Its competing phases and elements may have used any of our builds. Put on one zero, their energies agreed within 0.13 meV per atom in nine of ten, but about one magnetic run in fifty ended in another state."}, "notes": ["A learned potential took the relaxation's first steps, and DFT finished it. No distortion of lower symmetry was looked for, except any that an order of spins or orbitals brings, so the crystal may be unstable against one.", "The values with spin–orbit coupling rest on a further run, with no atom moved. All the others leave it out. In our tests on four compounds of Pb, formation energies lay 0.12 eV per atom below measured enthalpies on average without the coupling, and 0.03 below with it.", "The hull is built from a list of measured and predicted phases of these elements, in the same method. Most of those were relaxed by a learned potential and then loosely by DFT, which in a few left the potential's cell as it was.", "In our tests the cohesive energies of 22 transition metals missed by 0.4 eV per atom on average, and a compound carries its elements' errors in proportion.", "Without spin–orbit coupling, which lowers free atoms of Tl, Pb, Bi and Po, the cohesive energy is too high.", "The formation energy is relative to fcc Ca, rhombohedral Bi, bcc Ta and O₂ molecules.", "Our list of phases has no other structure of this formula, so none was compared.", "The gap in r²SCAN is typically 20 to 30% too narrow, by our tests."], "values": {"formation_energy_eV_per_atom": -2.311, "energy_above_hull_meV_per_atom": 100, "cohesive_energy_eV_per_atom": 5.57, "band_gap_eV": 2.19, "gap_is_direct": false, "least_direct_gap_eV": 2.28, "density_g_per_cm3": 6.89, "volume_Å3_per_atom": 14.08, "magnetic_order": "none", "formation_energy_with_spin_orbit_eV_per_atom": -2.258, "band_gap_with_spin_orbit_eV": 2.22, "least_direct_gap_with_spin_orbit_eV": 2.3, "dimensions_of_bonding": 3, "is_polar": false, "nearest_neighbours_Å": {"Ta–O": 2.0, "Bi–O": 2.1, "Ca–O": 2.42}, "neighbours": {"Ca": "6 O at 2.42 Å [CaO₆ octahedron]", "Bi": "6 O at 2.10 Å [BiO₆ octahedron, angles 78 to 95°]", "Ta": "6 O at 2.00 Å [TaO₆ octahedron, angles 83 to 93°]", "O": "1 Ta at 2.00 Å, 1 Bi at 2.10 Å (Ta–O–Bi 100°) and 1 Ca at 2.42 Å"}, "shortest_distances_of_other_pairs_Å": {"Bi–Ta": 3.14, "Ca–Bi": 4.0, "Ca–Ta": 4.0}, "lowest_mixture_of_other_formulas": [{"formula": "CaBi2Ta2O9", "space_group": "Cmc2_1", "share_of_atoms": 0.518, "formation_energy_eV_per_atom": -2.607, "structure_is_from": "the Materials Project"}, {"formula": "Ca2Bi2O7", "space_group": "Imma", "share_of_atoms": 0.204, "formation_energy_eV_per_atom": -1.86, "structure_is_by_analogy": true}, {"formula": "Ca2Ta2O7", "space_group": "P2_1", "share_of_atoms": 0.204, "formation_energy_eV_per_atom": -3.328, "structure_is_by_analogy": true}, {"formula": "O2", "space_group": "C2/m", "share_of_atoms": 0.074, "formation_energy_eV_per_atom": -0.028, "structure_is_from": "the Materials Project"}], "energy_above_that_mixture_meV_per_atom": 100}, "structure": {"cell": {"a": 5.43, "c": 9.923}, "sites": [["Ca", "2b", 0, 0, 0], ["Bi", "2c", "1/3", "2/3", 0.25], ["Ta", "2d", "2/3", "1/3", 0.25], ["O", "12i", 0.0148, 0.3746, 0.6383]], "relaxed_in": "r²SCAN", "before_relaxation": {"source": "a calculated one from the Alexandria database", "space_group": "P-31c", "cell": {"a": 5.496, "c": 10.102}, "sites": [["Ca", "2b", 0, 0, 0], ["Bi", "2c", "1/3", "2/3", 0.25], ["Ta", "2d", "2/3", "1/3", 0.25], ["O", "12i", 0.0179, 0.3755, 0.6382]]}}, "notes_on_the_results": {"notes": ["Through its 6 O, Ca shares corners with 6 Bi and 6 Ta. Through its 6 O, Bi shares edges with 3 Ta, and corners with 6 Ca. Through its 6 O, Ta shares edges with 3 Bi, and corners with 6 Ca.", "No moments survive from a start with parallel spins.", "The band gap is indirect, from a point near k = (0.63, −0.29, 0.4) to Γ. The least direct gap lies at Γ. Here k is in the reciprocal axes of the conventional cell."]}, "run_times": {"relaxation_and_ground_state": ["The learned potential PET-MAD, first guess at the structure, which DFT may not use (18 atoms): 12 s on 4 vCPUs (AMD EPYC).", "r²SCAN single point, 3 runs (18 atoms): from 8 s (32 k-points) to 19 s (196 k-points) on 4 vCPUs (AMD EPYC), summing to 42 s.", "r²SCAN relaxation (18 atoms, 48 k-points, 5 steps): 14 s on 4 vCPUs (AMD EPYC).", "r²SCAN single point with band energies (18 atoms, 48 k-points, bands at 52 k-points): 9 s on 16 vCPUs (AMD EPYC).", "r²SCAN single point with band energies (18 atoms, 48 k-points, bands at 15 k-points): 15 s on 4 vCPUs (AMD EPYC).", "r²SCAN+SOC single point with band energies (18 atoms, 32 k-points, bands at 11 k-points): 11 s on 16 vCPUs (AMD EPYC).", "Together these used 11 vCPU-minutes."]}}